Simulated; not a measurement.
{"formula": "KSn5Br11", "space_group": "C2/m", "property": "relaxed structure and formation energy", "method": {"name": "r²SCAN+rVV10", "program": "our DFT code"}, "notes": ["The values with spin–orbit coupling rest on a further run, with no atom moved. All the others leave it out. In our tests on six compounds, our DFT code and VASP differed by 0.01 eV per atom on average in the coupling's effect on the formation energy.", "The hull is built from a list of measured and predicted phases of these elements, in the same method. Most of those were relaxed by a learned potential and then loosely by DFT, which in a few left the potential's cell as it was.", "A label such as Sn1 counts that element's sites, in the structure's order.", "The formation energy is relative to bcc K, grey Sn and solid Br₂.", "Our list of phases has no other structure of this formula, so none was compared.", "The gap of a halide in r²SCAN+rVV10 is typically 25 to 35% too narrow, by our tests."], "caution": "Some of these results are doubtful; see the notes after them.", "values": {"formation_energy_eV_per_atom": -0.904, "energy_above_hull_meV_per_atom": 74, "cohesive_energy_eV_per_atom": 2.94, "band_gap_eV": 2.29, "gap_is_direct": true, "least_direct_gap_eV": 2.29, "density_g_per_cm3": 4.45, "volume_Å3_per_atom": 33.17, "magnetic_order": "none", "formation_energy_with_spin_orbit_eV_per_atom": -0.894, "band_gap_with_spin_orbit_eV": 2.23, "least_direct_gap_with_spin_orbit_eV": 2.23, "dimensions_of_bonding": 3, "is_polar": false, "nearest_neighbours_Å": {"Sn–Br": 2.78, "K–Br": 3.51}, "neighbours": {"K": "6 Br (2 at 3.51 and 4 at 3.59 Å)", "Sn1 and Sn2": "6 Br at 2.78 to 3.35 Å", "Br1": "4 Sn at 3.35 Å and 2 K at 3.51 Å", "Br2": "3 Sn (1 at 2.96 and 2 at 2.97 Å)", "Br3": "2 Sn at 2.78 and 2.89 Å (97° apart) and 1 K at 3.59 Å", "Br4": "3 Sn (1 at 2.98, 1 at 3.01 and 1 at 3.03 Å)"}, "lowest_mixture_of_other_formulas": [{"formula": "SnBr2", "space_group": "Pnma", "share_of_atoms": 0.529, "formation_energy_eV_per_atom": -0.832, "structure_is_from": "the Materials Project"}, {"formula": "KSn2Br5", "space_group": "I4/mcm", "share_of_atoms": 0.471, "formation_energy_eV_per_atom": -1.143, "structure_is_from": "the Materials Project"}], "energy_above_that_mixture_meV_per_atom": 74}, "structure": {"cell": {"a": 12.766, "b": 13.507, "c": 7.01, "beta": 111.1}, "sites": [["K", "2a", 0, 0, 0], ["Sn", "2b", 0, 0.5, 0], ["Sn", "8j", 0.1995, 0.17, 0.7132], ["Br", "2c", 0, 0, 0.5], ["Br", "4i", 0.3128, 0, 0.6002], ["Br", "8j", 0.1149, 0.2207, 0.2832], ["Br", "8j", 0.1477, 0.3685, -0.1411]], "relaxed_in": "r²SCAN+rVV10", "before_relaxation": {"source": "a calculated one from the Alexandria database", "space_group": "C2/m", "cell": {"a": 9.55, "b": 15.796, "c": 9.434, "beta": 105.76}, "sites": [["K", "2a", 0, 0, 0], ["Sn", "2b", 0, 0.5, 0], ["Sn", "8j", 0.2102, 0.1472, 0.6537], ["Br", "2c", 0, 0, 0.5], ["Br", "4i", 0.4205, 0, 0.6671], ["Br", "8j", 0.0825, 0.2156, 0.3213], ["Br", "8j", 0.238, 0.3713, 0.0365]]}}, "notes_on_the_results": {"notes": ["DFT reaches this structure both by itself and after a learned potential has taken the relaxation's first steps. No distortion of lower symmetry was looked for, except any that an order of spins or orbitals brings, so the crystal may be unstable against one.", "The crystal's relaxation moved far from the starting structure.", "Through its 6 Br, Sn1 shares edges with 4 Sn, and corners with 4 Sn (Sn–Br–Sn 151°). Through its 6 Br, Sn2 shares edges with 4 Sn, and corners with 3 Sn (Sn–Br–Sn 94 to 180°). That count leaves out K.", "No moments survive from a start with parallel spins.", "The band gap is direct, at the zone-boundary point k = (1, 0, −0.5). Here k is in the reciprocal axes of the conventional cell."], "on_the_method": {"known_error": "On compounds with a large volume per atom in our tests, it missed measured formation enthalpies by 0.06 eV per atom and volumes by 1.7% on average. Its competing phases and elements may have used any of our builds. Put on one zero, their energies agreed within 0.13 meV per atom in nine of ten, but about one magnetic run in fifty ended in another state."}}, "run_times": {"relaxation_and_ground_state": ["The learned potential PET-MAD, first guess at the structure, which DFT may not use (17 atoms): 20 s on 4 vCPUs (Intel Xeon).", "Our DFT code, r²SCAN+rVV10 single point, 3 runs (17 atoms): from 6 s (18 k-points, spin-polarised) to 9 s (75 k-points) on 16 vCPUs, summing to 22 s.", "Our DFT code, r²SCAN+rVV10 single point (17 atoms, 12 k-points): 11 s on 4 vCPUs (Intel Xeon).", "Our DFT code, r²SCAN+rVV10 relaxation, 4 runs (17 atoms): from 4 s (12 k-points, 2 steps) to 28 s (18 k-points, 17 steps) on 16 vCPUs, summing to 61 s.", "Our DFT code, r²SCAN+rVV10 single point with band energies (17 atoms, 18 k-points, bands at 62 k-points): 49 s on 16 vCPUs (Intel Xeon).", "Our DFT code, r²SCAN+rVV10 single point with band energies (17 atoms, 18 k-points, bands at 5 k-points): 12 s on 4 vCPUs (Intel Xeon).", "Our DFT code, r²SCAN+rVV10+SOC single point with band energies (17 atoms, 12 k-points, bands at 10 k-points): 20 s on 16 vCPUs (Intel Xeon).", "Together these used 43 vCPU-minutes."]}}